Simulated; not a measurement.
{"formula": "CaCu2P2", "space_group": "I4/mmm", "property": "surface energy and work function", "of": {"face": "(1 0 1)", "termination": "half a plane of Ca, with Cu at 0.92 Å beneath it as cut"}, "method": {"name": "r²SCAN on a slab", "program": "dft", "known_error": "In our r²SCAN tests, work functions were 0.2 eV too low on average and up to 0.7 (37 faces of 16 crystals), and five elements' mean surface energies within 21% of measurement; compounds' are untested."}, "notes": ["The surface stress is rough: in our test on one face of a metal, it went from 0.8 to 1.9 N/m with the mesh and the thickness.", "The cut leaves half of one plane on each side, and a face that ends in a whole plane can have very different values.", "The cut breaks 19.1 Ca–P (3.05 Å), 9.5 Cu–Cu (2.83 Å) and 9.5 Cu–P (2.37 Å) bonds per nm², for the two new faces together.", "The slab is bare and stoichiometric. A learned potential (PET-OMat) chose its cut and starting positions, from which r²SCAN relaxed it. A reconstruction may have been missed, and no other thickness was tried."], "values": {"surface_energy_J_per_m2": 0.92, "work_function_eV": 1.97, "tensile_surface_stress_averaged_over_directions_N_per_m": 0.6, "outer_atoms_move_out_from_slab_middle_A": {"Ca": -0.3}}, "structure": {"cell": {"a": 4.002, "c": 9.691}, "sites": [["Ca", "2a", 0, 0, 0], ["Cu", "4d", 0, 0.5, 0.25], ["P", "4e", 0, 0, 0.3812]], "relaxed_in": "r²SCAN", "starting_structure": "a calculated one from the Materials Project", "slab": {"atoms": 40, "thickness_A": 14.8, "surface_cell": {"a": 5.61, "b": 7.97, "gamma": 110.2}}}, "ground_state": {"method": "r²SCAN", "program": "dft", "energy_above_hull_meV_per_atom": 20, "magnetic_order": "none"}, "notes_on_the_results": {"notes": ["Another cut of this face gives 0.73 J/m²."]}, "run_times": {"this_property": ["The learned potential PET-OMat, first guess at the structure, which DFT may not use (5 atoms): 9 s on 4 vCPUs (AMD EPYC).", "The learned potential PET-OMat, screening and relaxations of candidate slabs, 3 runs (at most 112 atoms): from 38 s (1 face) to 2.4 min (13 faces) on 16 vCPUs (AMD EPYC), summing to 3.8 min.", "r²SCAN relaxation in a fixed cell, 4 runs (cell with vacuum): from 26 s (20 atoms, 81 k-points, 5 steps) to 1.9 min (40 atoms, 35 k-points, 10 steps) on 16 vCPUs (AMD EPYC), summing to 3.5 min.", "r²SCAN single point, 6 runs: from 21 s (10 atoms, 1,372 k-points) to 66 s (40 atoms, 70 k-points, cell with vacuum) on 16 vCPUs (AMD EPYC), summing to 4.2 min.", "r²SCAN single point, 2 runs (5 atoms): 56 s (2,548 k-points) and 57 s (3,528 k-points) on 4 vCPUs (AMD EPYC).", "Together these used 3.2 vCPU-hours.", "These runs were for 4 cuts of its faces together."]}}